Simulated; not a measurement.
{"formula": "AgZn2AlSe4", "space_group": "I-42m", "property": "point defect", "of": {"defect": "Zn on Al's site"}, "method": {"name": "r²SCAN supercell at one k-point, searched from several starting structures in PBEsol, corrected for its size, and set against HSE06's band edges", "program": "VASP 6.6.1, with our DFT code for the band edges and the permittivity, and pydefect 0.10.1 for the correction"}, "notes": ["Charges from +1 to −1 were calculated, in a supercell of 48 atoms whose images lie 10.8 Å apart. There, at one mean-value k-point, away from Γ, VASP relaxed ten defect structures with PBEsol, and then, with r²SCAN, the best at each charge that the defect held. A relaxation stops, often at its first step in the second functional, once it is predicted to gain under 4 meV more in the first or 8 meV in the second, and that gain is counted. One that runs out of steps may have up to 50 meV left. The size correction (after Kumagai and Oba) uses a static permittivity of 9.0 to 9.3 by axis.", "The remaining notes are on the crystal's structure and ground state.", "r²SCAN puts Cu's and Ag's filled d levels too high, so such a compound's gap is typically 0.6 to 1.1 eV too narrow, and can close."], "caution": "Some of these results are doubtful; see the notes after them.", "values": {"host_band_gap_eV": 2.21, "stable_charges": [1, 0, -1], "transition_levels": [{"charges": "+1/0", "above_valence_band_eV": 0.02, "below_conduction_band_eV": 2.19}, {"charges": "0/-1", "above_valence_band_eV": 0.2, "below_conduction_band_eV": 2.01, "kind": "probably a shallow acceptor"}], "formation_energy_with_fermi_level_at_valence_band_top_eV": {"+1": 1.07, "0": 1.09, "-1": 1.29}, "formation_energy_with_fermi_level_in_mid_gap_eV": 0.19, "growth_for_these_energies": {"favours_the_defect": "most", "chemical_potentials_from_elements_at_0_K_eV": {"Zn": -1.67, "Al": -2.7}, "in_equilibrium_with": ["the phases into which the crystal would decompose, in its place", "solid ZnSe from the Materials Project", "solid AgAlSe₂ from the Materials Project", "solid AgSe₂ (structure by analogy)", "solid Ag₉AlSe₆ from the Materials Project"]}, "opposite_growth": {"chemical_potentials_from_elements_at_0_K_eV": {"Zn": -1.02, "Al": -1.59}, "in_equilibrium_with": ["the phases into which the crystal would decompose, in its place", "elemental Ag", "solid ZnSe from the Materials Project", "solid AgAlSe₂ from the Materials Project", "solid ZnAl₂Se₄ from the Materials Project"], "adds_to_formation_energy_eV": 0.46}, "unpaired_electrons": {"+1": 0, "0": 1, "-1": 0}}, "structure": {"cell": {"a": 5.813, "c": 11.202}, "sites": [["Ag", "2a", 0, 0, 0], ["Zn", "4d", 0, 0.5, 0.25], ["Al", "2b", 0, 0, 0.5], ["Se", "8i", 0.2328, 0.2328, 0.3714]], "relaxed_in": "r²SCAN", "starting_structure": "a calculated one, made by putting other elements into a structure from the Materials Project or the Crystallography Open Database and relaxing it with the learned potential PET-OMat"}, "ground_state": {"method": "r²SCAN", "program": "our DFT code", "energy_above_hull_meV_per_atom": 10, "magnetic_order": "none"}, "notes_on_the_results": {"notes": ["Aligned by the mean electrostatic potential, HSE06's valence-band top lies 0.39 eV below r²SCAN's, and its conduction-band bottom 0.17 eV above r²SCAN's, whose gap is 1.65 eV with the supercell's settings. Unless it is said below, a deep level stays put while those edges move, so its depth changes by that edge's shift.", "At a charge of 0 the hole has a wide orbital made of the band's own states, so that hole's energy is counted from the valence-band top, and moves with it from r²SCAN to HSE06.", "At a charge of −1, it has 4 Se at 2.44 Å, where Al had 4 Se at 2.40 Å. At a charge of 0, with one unpaired electron and 41% of the atoms' spin on two Se and two Ag, it has 4 Se at 2.40 to 2.44 Å, where Al had 4 Se at 2.40 Å. At a charge of +1, it has 4 Se at 2.32 to 2.59 Å, where Al had 4 Se at 2.40 Å, and lies 0.6 Å off the site, and 2 Se atoms have moved 0.7 Å off their sites, and two Se have formed a bond of 2.48 Å.", "These energies put the crystal 10 meV per atom above its competing phases of other formulas, which is within the functional's error, so it is taken as level with them, which narrows the chemical potentials' range or fixes them.", "The following capture's numbers are only for information, and aren't settled, since a carrier has a wide orbital, which so small a cell confines. At a charge of 0 the defect can capture an electron from the conduction-band bottom, which frees 2.01 eV. The atoms then move, by 1.2 amu^½ Å in mass-weighted distance, and give 0.10 eV to phonons, so the emission peaks at 1.91 eV. Of that relaxation, 0.07 eV is the correction for the cell's size, mostly for the ions' polarisation beyond it. The motion and its forces are only those within the cell. They relax too little within the cell for the phonons' energy to be told from noise, but by a classical estimate the band is 0.17 eV wide at half its height at 300 K. As it came, that energy is 24 meV, for a Huang–Rhys factor of 4.3, which is only for information. The two states' parabolas cross 8.8 eV up, which is the classical barrier to capture without light. Any error in HSE06's gap passes into these energies.", "These further numbers aren't settled. At a charge of 0 the search for a trapped hole found one that is bound by 0.39 eV, but only 23% of it lies on its leading atom. The distortion that traps the hole costs 0.32 eV, so that its light would peak at 1.50 eV.", "With the Fermi level less than 0.92 eV below the conduction-band bottom its energy is below zero, so it would form until it had pushed the Fermi level back.", "The level (0/−1) is probably shallow, since nearly all of its depth is the correction for the cell's size. The level (+1/0) lies so near the valence-band top that the charge +1 may not be stable. The charge 0 is stable by only 0.09 eV, which is within this method's error, so it may not be stable at all. This Zn has no valence electron left to give once the defect's charge is −1, so at +1 the further holes are on the host's atoms. Only the nearest neighbours are listed, so longer bonds may be left out."], "on_the_method": {"known_error": "This sort of defect wasn't checked systematically, but donors' levels deeper than 0.1 eV were 0.4 eV from measured ones on average, and anion vacancies' 0.6 eV; formation energies were 0.5 eV off for Schottky and Frenkel pairs, nearly all in halides, and a like calculation of neutral oxygen vacancies was 0.8 eV off."}}, "run_times": {"this_property": ["Our DFT code, r²SCAN single point (8 atoms, 75 k-points): 8 s on 4 vCPUs (Intel Xeon Platinum 8488C).", "Our DFT code, HSE06 single point with band energies (8 atoms, 75 k-points, bands at 3 k-points): 44 s on 16 vCPUs (Intel Xeon).", "Our DFT code, r²SCAN single point with band energies (8 atoms, 5×5×5 k-mesh, bands at 4 k-points): 10 s on 4 vCPUs (Intel Xeon).", "Our DFT code, r²SCAN DFPT Γ-point phonons, permittivity and Born charges with their ground state (8 atoms, 75 k-points, 7×7×7 k-mesh for the density and further k-points of its own for the field's response): 45 s on 16 vCPUs (AMD EPYC).", "pydefect, finite-size charge corrections, 15 runs: 2 s each on 4 vCPUs (AMD EPYC), summing to 30 s.", "Its runs, timed or not, include those on the perfect crystal, and any on an element, but not those behind its hull of competing phases."]}}